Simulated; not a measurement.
{"formula": "Sc4Mg5Hf", "space_group": "P4/mmm", "property": "electric field gradients and quadrupole couplings", "method": {"name": "r²SCAN", "program": "dft", "known_error": "In our tests on 74 crystals, none a known magnet or with a U, 83 quadrupole couplings lay typically 10% from the measured ones, but small ones can be far off, and in four salts with nearly degenerate d orbitals Fe's Mössbauer splittings were mostly 1.6 to 3 times too large."}, "notes": ["The gradients are for atoms at rest. Vzz is the tensor's principal value of largest size. A coupling is the size of eQVzz/h, for the isotope's tabulated quadrupole moment Q (Stone, IAEA, INDC(NDS)-0833, 2021). A site's number counts its element's sites in the structure's order.", "Spin–orbit coupling is left out, which can move the gradients at and beside Hf. In our tests it moved some heavy elements' by next to nothing, and Bi's in Bi₂Se₃ by over half.", "The gradients are those of the magnetic state, whose order, uneven filling of the orbitals or slight distortion can give a site a gradient or an asymmetry that the structure's symmetry forbids. Where it makes a site's atoms differ, the largest is given. An NQR line leaves out the hyperfine field of that order, which would split it."], "caution": "Some of these results are doubtful; see the notes after them.", "structure": {"cell": {"a": 3.54, "c": 18.166}, "sites": [["Sc", "2g", 0, 0, 0.1016], ["Sc", "2g", 0, 0, 0.3064], ["Mg", "1c", 0.5, 0.5, 0], ["Mg", "2h", 0.5, 0.5, 0.2039], ["Mg", "2h", 0.5, 0.5, 0.4046], ["Hf", "1b", 0, 0, 0.5]], "relaxed_in": "r²SCAN", "starting_structure": "a calculated one from the Alexandria database"}, "values": {"sites": {"Sc1": {"Vzz_1e21_V_per_m2": 0.22, "asymmetry": 0.0, "Vzz_axis": "along c", "isotope": "45Sc", "quadrupole_coupling_size_MHz": 1.18, "highest_NQR_line_MHz": 0.252}, "Sc2": {"Vzz_1e21_V_per_m2": -0.72, "asymmetry": 0.0, "Vzz_axis": "along c", "isotope": "45Sc", "quadrupole_coupling_size_MHz": 3.85, "highest_NQR_line_MHz": 0.824}, "Mg1": {"Vzz_1e21_V_per_m2": 0.03}, "Mg2": {"Vzz_1e21_V_per_m2": -0.17, "asymmetry": 0.0, "isotope": "25Mg", "quadrupole_coupling_size_MHz": 0.803, "highest_NQR_line_MHz": 0.241}, "Mg3": {"Vzz_1e21_V_per_m2": 0.17, "asymmetry": 0.0, "isotope": "25Mg", "quadrupole_coupling_size_MHz": 0.815, "highest_NQR_line_MHz": 0.245}, "Hf": {"Vzz_1e21_V_per_m2": 4.2, "asymmetry": 0.0, "isotope": "177Hf", "quadrupole_coupling_size_MHz": 342, "highest_NQR_line_MHz": 73.3}}}, "ground_state": {"method": "r²SCAN", "program": "dft", "energy_above_hull_meV_per_atom": 47, "magnetic_order": "antiferromagnetic", "kind_of_order_is_decided_in_this_method": false}, "notes_on_the_results": {"notes": ["At Mg1, Mg2, Mg3 and Hf, a coarser mesh of k-points may change the gradient by up to a quarter, or by 0.04 × 10²¹ V/m² where it is small.", "At Mg1 the asymmetry comes out as 0.00, and 25Mg's coupling and highest NQR line as 0.155 and 0.046 MHz. Only Vzz is given as a value, and it shows only that the gradient is near zero, since in a metal so small a one may be mostly the k-mesh's noise.", "The remaining notes are on the crystal's structure and ground state.", "The magnetic order is undecided, since the lowest states are too close to rank with confidence. DFT often gives a metal weak moments that the real one lacks, so this one's may not be real."]}, "run_times": {"this_property": ["r²SCAN single point with electric field gradients, 2 runs (10 atoms, spin-polarised): 99 s (900 k-points) and 1.9 min (1,734 k-points) on 16 vCPUs (AMD EPYC)."]}}